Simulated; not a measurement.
{"property": "core-level binding energies and their shifts (XPS)", "surface": "hydroxylated monoclinic HfO₂(-111), with 2.3 terminal OH and 2.3 bridging OH per nm²", "species": "What this step leaves on the surface.", "step": "First ligand exchange, on hydroxylated monoclinic HfO₂(-111), with 2.3 terminal OH and 2.3 bridging OH per nm²: Si(nPr)(OMe)₃ binds at O–H and loses OMe as MeOH", "equation": "O–H* + Si(nPr)(OMe)₃ → O–Si(nPr)(OMe)₂* + MeOH", "notation": "A star marks what is bound to the surface. nPr is propyl and OMe is methoxo.", "molecules": ["Si(nPr)(OMe)₃, trimethoxy(propyl)silane", "MeOH, methanol"], "structure_from": "r²SCAN+rVV10 in our DFT code relaxed it, after a search with a learned potential. In that functional the step's energy is -1.97 eV, where a negative one is downhill. That doesn't show that the step occurs, and the product may have lower forms.", "series": ["Core levels after a step on several surfaces: Si(nPr)(OMe)₃ binds at X–H and loses OMe as MeOH, changing the surface", "Core levels after a step on hydroxylated monoclinic HfO₂(-111), with 2.3 terminal OH and 2.3 bridging OH per nm²: Si(nPr)L₃ binds at O–H and loses L as HL, changing the ligand L", "Core levels after a step on hydroxylated monoclinic HfO₂(-111), with 2.3 terminal OH and 2.3 bridging OH per nm²: a precursor of Si binds at O–H and loses OMe as MeOH, changing the rest of the precursor"], "slab": "The slab was cut from the bulk crystal, with 3 trilayers, of which the lowest is held. Water was split on it, at places that were sought with the learned potential PET-MAD and ranked in r²SCAN+rVV10. Its back has the same ending, which is held too. Here its cell has 80 O, 36 Hf, 24 H, Si and 5 C in all, on 1.31 nm², which makes 0.76 of the added species per nm². A terminal OH can lean over to bridge two Hf at almost no change of energy, so an adsorbate can move it. On the like face of ZrO₂ every OH is bridging.", "definition": "A binding energy is the energy that takes one electron out of that atom's core shell, with the other electrons relaxed and the nuclei held, as in the main line of an X-ray photoelectron spectrum (XPS). It counts from the clean face's vacuum level, with the substrate's own lines held where they are on the clean face, as spectra are aligned in practice. A measured spectrum counts from the sample's Fermi level, and so lies several eV lower, so it's the distances between the lines here, the substrate's included, that compare with one. A shift is this line less the other, so that a positive one is a higher binding energy. Its initial-state part is the change in the depth of the shell's Kohn–Sham level without a hole, and its final-state part is the rest, which is negative where the hole is better screened. Satellites, multiplets and vibrations are left out.", "method": "Plane-wave PAW DFT in VASP 6.6.1, in r²SCAN, HSE06 and PBEsol, all on that one structure, with a cutoff of 450 eV, real-space projectors, Gaussian smearing of 0.05 eV, the Γ point, and the Coulomb kernel cut off across the vacuum. The PAW files are O, Hf_sv_GW, H, Si_GW and C. Each energy is the difference of two self-consistent total energies, with and without the hole (ΔSCF). The hole is spherical and has no spin, and the rest of the core is frozen. The runs have no spin. The electron leaves the slab. Our own classical correction turns the thin slab, with a hole in every cell, into a thick solid with one hole. It treats the hole as a charge in a layered dielectric (after Komsa and Pasquarello, Phys. Rev. Lett. 110, 095505, 2013), whose permittivity is the slab's own answer to a field in r²SCAN. With a hole the bands' fillings are held, with few or no empty bands, so VASP's warnings of too few bands and of their order are expected. The energy is minimised until a step gains under 3 meV, or for at most 16 steps (twice, if those still gain over 30), in PBEsol from the ground state's orbitals, and then in each other functional from the last one's. That aims at the state which grows out of the ground state, though where the hole pulls an empty level down, electrons can drift into it. Charges are Bader's, from critic2, and count the hole's own. They're only a rough guide to a shift, since a hole makes its atom's basin swell, and the border between two atoms of one element moves easily. So a species' gain of Bader electrons overstates what the hole draws from the slab, most of all where its atom is bonded to the surface. A bond here is a distance within about 0.4 Å of the sum of two covalent radii. For H that is 0.3 Å, so a line's fragment may be named without an H that bridges to the surface.", "scale": "The calculation gives only differences, so each functional is made to match one measured line of each element, which no shift depends on: Si 2p3/2 at 107.1 eV in SiH4 gas (our estimate from the 107.3 eV that Ozaki et al., 2016 give for Si 2p, which we take for the doublet's centre); O 1s at 539.9 eV in H2O gas (as given by Ozaki et al., 2016); C 1s at 290.84 eV in CH4 gas (as given by Wang and Chong, 2025); Hf 4f7/2 at 14.2 eV from the Fermi level in hafnium (as given by the X-Ray Data Booklet), with HSE06 made to match r²SCAN on HfCl4 gas instead. ", "known_errors": "Our lab check was on OH, water and small molecules on oxides, half of them on TiO₂. r²SCAN missed 14 measured shifts between two lines of one element in one sample by 0.30 eV on average, or 11% of their mean size (HSE06 by 0.31 eV and PBEsol by 0.29 eV), and by 1.1 at most, and had the right sign in 14 of the 14 of 0.2 eV or more. It missed 4 distances between lines of unlike elements by 0.34 eV on average, or 0.16% (HSE06 by 0.26 eV and PBEsol by 0.53 eV), and by 0.5 at most. That met our own marks. It had no case like this one, with such a species on this sort of substrate, so these values' errors may be larger. A transition metal's own line in a compound is less sure: r²SCAN missed 6 measured shifts of Ti, Cr, Fe and Co between gases by 0.45 eV on average, or 18% (HSE06 by 0.30 eV). The scale of Hf is set in a metallic crystal, and carries over to other materials less well. On such scales r²SCAN's binding energies of gases were off from measurements by -0.1 to +0.1 eV for Sn, -1.2 to -0.3 eV for Ti, -1.1 to -0.3 eV for Cr, +0.3 to +0.4 eV for Fe and +0.2 to +0.9 eV for Co (at most 0.3%), and no other element was tested. A distance between such a line and another element's has that error too, and shifts between like compounds should be surer. On the molecules by which we chose the PAW files, r²SCAN's shifts differed on average from those of all-electron PySCF, whose whole core relaxes, by 0.18 eV for Si (7%; 6 molecules; 0.11 eV in the final-state part alone), 0.03 eV for O (2%; 8 molecules; 0.05 eV in the final-state part alone), 0.05 eV for C (1%; 10 molecules; 0.03 eV in the final-state part alone) and 0.04 eV for Hf (2%; 3 molecules; 0.25 eV in the final-state part alone). In tests on a few insulators and semiconductors, a line moved by 0.03 eV on average and 0.16 at most with the holes twice as far apart, at the same coverage (21 holes, in PBEsol); by 0.03 eV on average and 0.10 at most with a thicker slab (9 holes, in PBEsol); by 0.01 eV on average and 0.08 at most with a finer k-mesh (15 holes, in PBEsol); by 0.03 eV on average and 0.13 at most with a cutoff of 600 eV and exact projectors (9 holes, in r²SCAN). Between our thin slabs of one compound, the distance of the substrate's own lines from each other varies by up to about 0.4 eV (0.7 in SrTiO₃). No shift of a surface species from a free molecule was checked against measurements, and such a one also has the error of the face's vacuum level. The lines are for this coverage, and include the field of the species in the other cells. In three PBEsol tests outside metals, a quarter of the coverage moved a line by 0.14 to 0.37 eV, or 14 to 27% of the species' change to the vacuum level. A line also depends on its structure: bonds 0.02 Å shorter moved one molecule's Hf 4f by 0.22 eV.", "substrate": {"about": "Its own lines are of a hole on one atom near the clean slab's middle, which is only 5 Å under its outermost atoms, moved by their initial-state shifts to the mean of that element's atoms there.", "binding_energy_eV": {"Hf 4f7/2": {"r²SCAN": 21.33, "HSE06": 21.31, "PBEsol": 20.97}, "O 1s": {"r²SCAN": 535.2, "HSE06": 535.2, "PBEsol": 535.35}}, "standard_deviation_of_those_atoms'_levels_in_r²SCAN_eV": {"Hf": 0.05, "O": 0.21}, "electronic_permittivity_in_the_slab's_middle_in_r²SCAN": 4.5, "change_of_the_vacuum_level_from_the_clean_face's_in_r²SCAN_eV": -0.37}, "lines": [{"line": "Si 2p3/2", "atom": "Si1", "which_is": "Si in C5H13O2Si, bonded to 2 O and C, and to 2 O of the surface", "atoms_like_it_with_itself": 1, "bond_lengths_ang": {"O": [1.75, 1.78], "C": [1.9], "surface O": [1.65, 1.86]}, "height_over_the_clean_face's_outermost_heavy_atom_ang": 0.5, "binding_energy_eV": {"r²SCAN": 106.78, "HSE06": 106.85, "PBEsol": 106.61}, "shifts": [{"from": "free Si(nPr)(OMe)3's Si bonded to 3 O and C", "eV": {"r²SCAN": -0.34, "HSE06": -0.32, "PBEsol": -0.42}, "initial-state_part_in_r²SCAN_eV": 1.09, "final-state_part_in_r²SCAN_eV": -1.43}], "in_r²SCAN": {"bader_charge_without_and_with_the_hole_e": [3.1, 2.86], "species'_gain_of_bader_electrons_with_the_hole": 0.42, "correction_for_the_hole's_images_already_included_eV": 2.69}}, {"line": "O 1s", "atom": "O2", "which_is": "O in C5H13O2Si, bonded to C and Si, and to Hf of the surface", "atoms_like_it_with_itself": 2, "bond_lengths_ang": {"C": [1.43], "Si": [1.75], "surface Hf": [2.25]}, "height_over_the_clean_face's_outermost_heavy_atom_ang": 0.4, "binding_energy_eV": {"r²SCAN": 537.34, "HSE06": 537.32, "PBEsol": 537.4}, "shifts": [{"from": "the substrate's own line", "eV": {"r²SCAN": 2.13, "HSE06": 2.13, "PBEsol": 2.05}, "initial-state_part_in_r²SCAN_eV": 1.12, "final-state_part_in_r²SCAN_eV": 1.01}, {"from": "free Si(nPr)(OMe)3's O bonded to C and Si", "eV": {"r²SCAN": -0.45, "HSE06": -0.43, "PBEsol": -0.49}, "initial-state_part_in_r²SCAN_eV": 1.15, "final-state_part_in_r²SCAN_eV": -1.6}], "in_r²SCAN": {"bader_charge_without_and_with_the_hole_e": [-1.37, -0.81], "species'_gain_of_bader_electrons_with_the_hole": 0.19, "range_of_the_like_atoms'_initial-state_shifts_from_this_one_eV": [0.0, 0.21], "correction_for_the_hole's_images_already_included_eV": 2.68}}, {"line": "C 1s", "atom": "C3", "which_is": "C in C5H13O2Si, bonded to 3 H and O", "atoms_like_it_with_itself": 2, "bond_lengths_ang": {"H": [1.09, 1.09, 1.09], "O": [1.43]}, "height_over_the_clean_face's_outermost_heavy_atom_ang": 1.4, "binding_energy_eV": {"r²SCAN": 291.28, "HSE06": 291.33, "PBEsol": 291.19}, "shifts": [{"from": "free Si(nPr)(OMe)3's C bonded to 3 H and O (the mean of 3 such atoms, at 292.16 eV in r²SCAN, which lie from 292.09 to 292.29)", "eV": {"r²SCAN": -0.88, "HSE06": -0.85, "PBEsol": -0.92}, "initial-state_part_in_r²SCAN_eV": 0.37, "final-state_part_in_r²SCAN_eV": -1.25}], "in_r²SCAN": {"bader_charge_without_and_with_the_hole_e": [0.43, -0.59], "species'_gain_of_bader_electrons_with_the_hole": 0.15, "range_of_the_like_atoms'_initial-state_shifts_from_this_one_eV": [0.0, 0.25], "correction_for_the_hole's_images_already_included_eV": 2.77}}, {"line": "C 1s", "atom": "C4", "which_is": "C in C5H13O2Si, bonded to 2 H, C and Si", "atoms_like_it_with_itself": 1, "bond_lengths_ang": {"H": [1.1, 1.1], "C": [1.53], "Si": [1.9]}, "height_over_the_clean_face's_outermost_heavy_atom_ang": 2.4, "binding_energy_eV": {"r²SCAN": 288.79, "HSE06": 288.86, "PBEsol": 288.9}, "shifts": [{"from": "free Si(nPr)(OMe)3's C bonded to 2 H, C and Si", "eV": {"r²SCAN": -0.99, "HSE06": -0.97, "PBEsol": -0.99}, "initial-state_part_in_r²SCAN_eV": 0.03, "final-state_part_in_r²SCAN_eV": -1.02}], "in_r²SCAN": {"bader_charge_without_and_with_the_hole_e": [-0.64, -1.34], "species'_gain_of_bader_electrons_with_the_hole": 0.15, "correction_for_the_hole's_images_already_included_eV": 2.95}}, {"line": "C 1s", "atom": "C5", "which_is": "C in C5H13O2Si, bonded to 2 H and 2 C", "atoms_like_it_with_itself": 1, "bond_lengths_ang": {"H": [1.09, 1.09], "C": [1.52, 1.53]}, "height_over_the_clean_face's_outermost_heavy_atom_ang": 2.8, "binding_energy_eV": {"r²SCAN": 289.69, "HSE06": 289.74, "PBEsol": 289.74}, "shifts": [{"from": "free Si(nPr)(OMe)3's C bonded to 2 H and 2 C", "eV": {"r²SCAN": -0.88, "HSE06": -0.86, "PBEsol": -0.89}, "initial-state_part_in_r²SCAN_eV": -0.01, "final-state_part_in_r²SCAN_eV": -0.87}], "in_r²SCAN": {"bader_charge_without_and_with_the_hole_e": [0.04, -1.06], "species'_gain_of_bader_electrons_with_the_hole": 0.11, "correction_for_the_hole's_images_already_included_eV": 3.05}}, {"line": "C 1s", "atom": "C6", "which_is": "C in C5H13O2Si, bonded to 3 H and C", "atoms_like_it_with_itself": 1, "bond_lengths_ang": {"H": [1.09, 1.09, 1.09], "C": [1.52]}, "height_over_the_clean_face's_outermost_heavy_atom_ang": 4.3, "binding_energy_eV": {"r²SCAN": 289.91, "HSE06": 289.95, "PBEsol": 289.92}, "shifts": [{"from": "free Si(nPr)(OMe)3's C bonded to 3 H and C", "eV": {"r²SCAN": -0.51, "HSE06": -0.49, "PBEsol": -0.53}, "initial-state_part_in_r²SCAN_eV": 0.21, "final-state_part_in_r²SCAN_eV": -0.72}], "in_r²SCAN": {"bader_charge_without_and_with_the_hole_e": [0.04, -1.09], "species'_gain_of_bader_electrons_with_the_hole": 0.1, "correction_for_the_hole's_images_already_included_eV": 3.24}}, {"line": "Hf 4f7/2", "atom": "Hf7", "which_is": "surface Hf bonded to 6 O, and to O of the species", "atoms_like_it_with_itself": 2, "bond_lengths_ang": {"O": [2.03, 2.07, 2.15, 2.17, 2.21, 2.22], "species O": [2.19]}, "height_over_the_clean_face's_outermost_heavy_atom_ang": -1.6, "binding_energy_eV": {"r²SCAN": 21.47, "HSE06": 21.47, "PBEsol": 21.1}, "shifts": [{"from": "the substrate's own line", "eV": {"r²SCAN": 0.15, "HSE06": 0.16, "PBEsol": 0.13}, "initial-state_part_in_r²SCAN_eV": 0.02, "final-state_part_in_r²SCAN_eV": 0.13}], "in_r²SCAN": {"bader_charge_without_and_with_the_hole_e": [2.67, 2.83], "correction_for_the_hole's_images_already_included_eV": 2.42}}, {"line": "O 1s", "atom": "O8", "which_is": "surface O bonded to 3 Hf, and to Si of the species", "atoms_like_it_with_itself": 1, "bond_lengths_ang": {"Hf": [2.21, 2.22, 2.26], "species Si": [1.86]}, "height_over_the_clean_face's_outermost_heavy_atom_ang": -1.3, "binding_energy_eV": {"r²SCAN": 535.4, "HSE06": 535.42, "PBEsol": 535.55}, "shifts": [{"from": "the substrate's own line", "eV": {"r²SCAN": 0.2, "HSE06": 0.22, "PBEsol": 0.2}, "initial-state_part_in_r²SCAN_eV": -0.16, "final-state_part_in_r²SCAN_eV": 0.36}], "in_r²SCAN": {"bader_charge_without_and_with_the_hole_e": [-1.44, -0.87], "correction_for_the_hole's_images_already_included_eV": 2.47}}, {"line": "O 1s", "atom": "O9", "which_is": "surface O bonded to Hf, and to Si of the species", "atoms_like_it_with_itself": 1, "bond_lengths_ang": {"Hf": [2.03], "species Si": [1.65]}, "hydrogen_bonds": ["accepted from O, 1.97 Å from the H"], "height_over_the_clean_face's_outermost_heavy_atom_ang": 0.0, "binding_energy_eV": {"r²SCAN": 535.09, "HSE06": 535.07, "PBEsol": 535.21}, "shifts": [{"from": "the substrate's own line", "eV": {"r²SCAN": -0.11, "HSE06": -0.13, "PBEsol": -0.14}, "initial-state_part_in_r²SCAN_eV": -0.68, "final-state_part_in_r²SCAN_eV": 0.57}], "in_r²SCAN": {"bader_charge_without_and_with_the_hole_e": [-1.47, -0.85], "correction_for_the_hole's_images_already_included_eV": 2.58}}], "agreement_of_the_functionals": {"shifts_whose_sign_they_agree_on": 10, "shifts_whose_sign_they_disagree_on": 0, "their_mean_span": "0.05 eV, or 7% of the shifts' mean size"}, "clean_face's_top_atoms'_binding_energies_in_r²SCAN_eV": ["O bonded to H and Hf, 0.0 Å deep: 535.96", "Hf bonded to 7 O, 1.9 Å deep: 21.28", "Hf bonded to 7 O, 2.2 Å deep: 21.59", "O bonded to H and 2 Hf, 0.6 Å deep: 536.22", "O bonded to 3 Hf, 1.3 Å deep: 534.75", "O bonded to 3 Hf, 1.2 Å deep: 535.15", "Hf bonded to 6 O, 1.9 Å deep: 21.52", "O bonded to 4 Hf, 2.8 Å deep: 535.51", "O bonded to 3 Hf, 2.0 Å deep: 534.75", "O bonded to 3 Hf, 1.7 Å deep: 535.11", "O bonded to 3 Hf, 3.2 Å deep: 535.19"], "structure": {"about": "In Å, with z along the outward normal. The atoms with lines are numbered, and the rest of the species and the slab's nearest atoms follow.", "cell_ang": [[11.87, 0.0, 0.0], [-4.945, 11.033, 0.0], [0.0, 0.0, 26.0]], "atoms": ["Si1 0.00 0.00 0.00", "O2 0.86 -1.52 -0.13", "C3 1.08 -2.50 0.90", "C4 -0.30 -0.03 1.87", "C5 -1.39 0.94 2.33", "C6 -1.51 1.02 3.85", "Hf7 1.46 2.06 -2.08", "O8 0.51 0.08 -1.78", "O9 -1.57 -0.05 -0.52", "H -2.32 1.69 4.16", "H -1.70 0.04 4.28", "H -0.58 1.40 4.29", "H -2.34 0.62 1.90", "H -1.23 1.95 1.93", "H 0.61 0.11 2.47", "H -0.64 -1.04 2.13", "H 1.45 -2.01 1.80", "H 1.84 -3.18 0.54", "H 0.15 -3.03 1.11", "C 1.09 2.55 0.97", "O 0.71 1.63 -0.07", "H 0.36 3.35 1.03", "H 1.16 2.03 1.92", "H 2.07 2.96 0.73", "H -2.57 -1.72 -0.71", "O 2.71 3.62 -2.44", "Hf -1.60 0.47 -2.48", "O 2.41 1.04 -3.60", "O -0.33 2.05 -3.27", "O 3.23 1.24 -1.14", "Hf 0.96 -2.02 -2.31", "O 0.38 3.95 -1.67", "O 3.81 -3.85 -0.49", "H 3.75 1.97 -0.72", "O -1.10 -1.51 -3.10", "O 4.44 3.58 -0.46", "O -3.55 -0.08 -2.44", "H 3.01 -5.39 -0.73", "O -0.30 -3.60 -1.66", "O -3.11 -2.44 -1.11", "O 2.98 -1.41 -2.24", "H 4.63 -3.90 0.01", "O 2.06 -3.79 -2.42", "O -2.66 2.31 -2.25", "H 5.25 3.55 0.05", "Hf 4.17 0.20 -2.72", "Hf 1.61 5.44 -2.43", "O 2.49 -6.14 -1.11"]}, "run_times": ["the ground state of a slab in VASP, in PBEsol and then r²SCAN and then HSE06, with its answer to a field (146 atoms): 3,454 s on 16 vCPUs (AMD EPYC).", "a core hole of a slab in VASP, in PBEsol and then r²SCAN and then HSE06, 9 runs (146 atoms): 1,652 to 2,973 s each on 16 vCPUs (AMD EPYC, Intel Xeon)."]}